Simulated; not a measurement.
{"title": "Selective deposition: binding and first reactions of FC₆H₄NH₂ [4-fluoroaniline] on amorphous Al₂O₃ with 7.2 OH per nm²", "notation": "A star marks what is bound to the surface.", "series": [{"series": "Selective deposition: FC₆H₄NH₂ [4-fluoroaniline] on each surface", "what_changes": "the surface"}, {"series": "Selective deposition: each inhibitor on amorphous Al₂O₃ with 7.2 OH per nm²", "what_changes": "the inhibitor"}], "method": {"slab": "The slab was cut from a glass that the learned potential PET-MAD-S 1.6 quenched from the melt, and that r²SCAN+rVV10 relaxed to zero stress. Its lower part is held, and carries three split water molecules. That potential placed the water, and annealed the slab, and r²SCAN+rVV10 then chose among several forms. For this record DFT relaxed all but the 52 held atoms of the slab's 111 (Al₃₆H₁₄O₆₁), in a periodic cell of 10.36 by 10.70 Å at 90° (1.11 nm²) that is 32.5 Å high.", "dft": "Plane-wave PAW DFT, with a cutoff of 570 eV (around which the plane waves fade out), the Γ point alone, Gaussian smearing of 0.01 eV and a dipole correction. Each gas is one molecule in a box, at the same cutoff. Structures were converged on r²SCAN+rVV10's own forces, to 0.03 eV/Å unless a doubt says otherwise, by our optimiser, in which a learned potential only chooses the next point. Each energy is then a single point with a search for lower electronic states, magnetic ones included. The values in HSE06-D3(BJ), optB88-vdW, rev-vdW-DF2 and ωB97M-V are such single points on r²SCAN+rVV10's structures, and not those methods' own minima or saddles.", "search_for_poses": "Poses of the whole molecule were proposed by the learned potential PET-MAD-S 1.6.0 and another learned potential, from 240 starts and by brief heating. DFT relaxed 7 of the lowest. The bound state is the lowest that stayed whole, of those and of the reactions' own starts, and a lower one may exist.", "search_for_reactions": "The sorts of reaction were chosen by rule, from the molecule's groups and the face's sites. Each was searched with the potential PET-MAD (PET-MAD-S 1.6, learned from r²SCAN without spin), with D3(BJ) added, from many docked starts at a few sites of each kind and from the lowest poses, by climbing from half-made bonds and by driving them. A second search with a learned potential proposed further paths. DFT followed the likeliest paths of the likeliest sorts, going by their tops and by how firmly their products are held. A product is its own path's, and a lower one may lie at another site. A saddle has a negative curvature in DFT, and was followed down on both sides. No barrier was searched for between the gas, the bound state and a path's own start. A lower path, or another reaction altogether, may exist.", "warnings": "The optimiser's points go through the program's interface for dynamics, which can warn of a trajectory's energy whenever the search jumps to an unrelated structure. A real change of electronic state at a given structure shows against its single point, and is then listed as a doubt.", "states": "All of these are r²SCAN+rVV10's, unless a key names another method. An atom's number is its place in the cell, and a bonded neighbour is any atom within about 1.3 times the sum of the covalent radii, which at a saddle can be a mere contact. Energies count from the surface before the step, with any arriving gas far away. An imaginary wavenumber is from DFT's curvature along a direction that the optimiser's model gave, so its size is a lower limit. A slab's gap and edges are those of the whole thin slab at its k-points, surface states and underside included, so they aren't the material's own. Where a molecule has no bound empty level, its LUMO is a state of its box. The dipole is the whole cell's, and is positive where its positive end is on top. Lists of vibrations hold the other atoms still, and so can give a smaller imaginary one. Positions are those of the molecule and the atoms that hold it, with the vacuum along +z."}, "known_errors": ["This method's transition states missed our check against measurements: r²SCAN+rVV10 put 18 of 19, mostly of small molecules on silicon and metals, lower against the gas than experiments do, and was off by 0.38 eV on average (76% of their mean size, or 3.7 decades in a rate at 250 °C), and rev-vdW-DF2 by 0.30 eV (59%). A second check judged r²SCAN+rVV10's mean errors by pass marks that we fixed beforehand. Its measurements are mostly of small molecules, and its desorptions mostly of weakly bound ones, near 200 K. The 55 free-energy barriers to desorption from metals were 22% off, mostly too high, which passes, but is no better than guessing one value for all (rev-vdW-DF2 was 30% off, mostly too low, and misses). Without Au and Ag r²SCAN+rVV10's error is 32%, which would miss. The 31 on bare oxides and graphite were 18% off, which passes (rev-vdW-DF2 was 29% off, and misses). The 20 prefactors of desorption were 1.5 decades off, mostly too high, which only just passes, but is no better than guessing one value for all. The 16 free-energy barriers to a first reaction on metals were 26% off, mostly too low, which misses (rev-vdW-DF2 was 26% off, mostly too low, and misses). The 14 free-energy barriers to a layer's decomposition on metals were 51% off, mostly too high, which misses, and is no better than guessing one value for all (rev-vdW-DF2 was 50% off, and misses). The worst was four times too high, in a perfect layer that left its fragments no free site, and 3 more layers gave no value. The 10 chances that a precursor reacts at a collision were 4.2 decades off, too high in 8, which misses, and is no better than guessing one value for all (rev-vdW-DF2 was 4.0 decades off, too high in 8, and misses). About half of those references are our estimates from the dose that saturates a face, whereas the calculation is for its best site. The 12 chances that H₂ or CH₄ reacts at a collision with a metal were 1.6 decades off, too high in 12, which passes (rev-vdW-DF2 was 1.0 decades off, too high in 10, and passes). The 43 full layers' densities were 27% off, which misses. On metals the outcome was right for 42 of 43 molecules that react on heating, and 18 of 27 that leave whole, which misses. Another 5 of its slowest cases hadn't ended. No rate was checked for a precursor of Mo, Ru or Hf, on a native oxide, or for any precursor on a layer.", "In r²SCAN+rVV10, 39 bound states moved by 0.02 eV on average (1% of the binding), and by 0.2 eV at most. The tops of 34 fastest reactions moved by 0.11 eV (11% of the barrier): four were lower by 0.1 to 0.5 eV, and three were higher, the worst by 0.8 and 1.2 eV. Once a slower reaction's top fell by 0.5 eV, which made it the fastest. Both searches share their potentials and their rules for sites, so they can miss the same path.", "Outside the rates, energies are electronic ones, extrapolated to no smearing, with no zero-point, thermal or entropy terms and no spin–orbit coupling. They hold for this slab and coverage, and the slab's size wasn't varied for this case.", "The face is one ideal slab, without steps, defects or impurities other than any that its description names, and it carries one such molecule in each cell.", "These are calculated steps on ideal slabs, and no forecast of whether or where a film grows, even where the methods agree. A rule that we built on such steps called 22 of 50 published cases of selective deposition rightly (44%), where always saying “no selectivity” gets 25.", "The Al₂O₃ slab isn't in its lowest form. The values here count from the slab as it was prepared, unless they say otherwise."], "doubts": ["This is one patch of 1.1 nm² of one glass, whose sites differ from each other and from other patches'."], "binding": {"value": {"quantity": "adsorption energy, which is negative where it binds. With its sign turned it's the barrier to desorption, if none lies in the way of adsorption", "eV": {"r²SCAN+rVV10": -1.45, "HSE06-D3(BJ)": -1.49, "optB88-vdW": -1.52, "rev-vdW-DF2": -1.3, "ωB97M-V": -1.54}, "agreement": "The slab's 5 methods with dispersion agree on the sign, and span 0.24 eV, or 17% of r²SCAN+rVV10's value."}, "relaxed_poses_above_the_lowest_in_r²SCAN+rVV10_eV": "0.00, 0.01, 0.03, 0.05, 0.17, 0.19, 0.19. These are the relaxations' own energies, before any search for a lower magnetic state.", "held_by": "1 bond between its N and the face's Al", "shortest_distances_Å": {"its N to the face's Al": 2.1}, "states": {"the surface alone": {"bonded_neighbours_Å": {"Al89": "O90 1.82, O81 1.85, O71 1.85, O56 1.88, O78 1.93"}, "bader_charges_e": {"Al89": 2.59}, "gap_eV": {"r²SCAN+rVV10": 4.59, "HSE06-D3(BJ)": 5.68}, "band_edges_from_the_vacuum_eV": {"r²SCAN+rVV10": {"highest_filled": -6.72, "lowest_empty": -2.14}, "HSE06-D3(BJ)": {"highest_filled": -7.6, "lowest_empty": -1.92}}, "dipole_e_Å": -0.24}, "the free molecule": {"bonded_neighbours_Å": {"N112": "H121 1.01, H120 1.01, C113 1.39", "F117": "C116 1.35", "H121": "N112 1.01"}, "bader_charges_e": {"N112": -1.14, "F117": -0.69, "H121": 0.39}, "homo_lumo_gap_eV": {"r²SCAN+rVV10": 3.95, "HSE06-D3(BJ)": 4.75}}, "the bound molecule": {"bonded_neighbours_Å": {"Al89": "O90 1.83, O81 1.88, O71 1.89, O78 1.95, O56 2.09, N112 2.10", "N112": "H120 1.02, H121 1.02, C113 1.43, Al89 2.10", "F117": "C116 1.35", "H121": "N112 1.02"}, "bader_charges_e": {"Al89": 2.6, "N112": -1.23, "F117": -0.69, "H121": 0.42, "sum over the atoms from the gas": 0.03}, "gap_eV": {"r²SCAN+rVV10": 4.44, "HSE06-D3(BJ)": 5.17}, "dipole_e_Å": 0.01}}, "vibrations": {"method": "r²SCAN+rVV10, harmonic, with imaginary wavenumbers written as negative", "moving_atoms": "C6H6FN", "zero_point_energy_less_the_reactants_eV": 0.09, "wavenumbers_per_cm": [3523, 3442, 3186, 3180, 3147, 3141, 1650, 1645, 1628, 1540, 1471, 1386, 1331, 1260, 1240, 1177, 1171, 1110, 1081, 1032, 981, 961, 863, 857, 835, 763, 731, 660, 625, 543, 485, 445, 435, 429, 329, 288, 153, 113, 89, 84, 41, 31]}, "positions_Å": "O56 8.59 5.94 13.54; O71 8.94 6.81 15.94; O78 6.47 7.15 14.87; O81 6.04 4.70 14.88; Al89 7.60 5.63 15.35; O90 8.65 4.14 15.40; N112 7.06 5.64 17.38; C113 5.91 4.89 17.78; C114 6.05 3.58 18.20; C115 4.92 2.79 18.42; C116 3.68 3.36 18.21; F117 2.58 2.59 18.38; C118 3.52 4.68 17.85; C119 4.65 5.45 17.63; H120 6.97 6.63 17.62; H121 7.91 5.30 17.82; H122 7.05 3.16 18.35; H123 5.00 1.76 18.74; H124 2.52 5.08 17.70; H125 4.54 6.49 17.31"}, "reactions": [{"sort": "condensation of its N–H with the face's O–H group", "equation": "OH* + FC₆H₄NH₂ → C₆H₅FN* + H₂O", "reacting_bonds": {"where_the_path's_search_began": "in place of an OH bonded to one Al", "bonds_to_form": ["H120–O106", "Al75–N112"], "bonds_to_break": ["N112–H120"], "bonds_free_to_break_or_stay": ["Al75–O106"]}, "outcome": "One saddle was found on the path. The product has a lower form, which a learned potential found and DFT relaxed, and the way to it wasn't calculated.", "values": [{"quantity": "barrier, from the bound molecule to the highest saddle", "eV": {"r²SCAN+rVV10": 1.56, "HSE06-D3(BJ)": 1.57, "optB88-vdW": 1.53, "rev-vdW-DF2": 1.51, "ωB97M-V": 1.7}, "agreement": "The slab's 5 methods with dispersion span 0.19 eV, or 12% of r²SCAN+rVV10's value."}, {"quantity": "energy of the highest saddle, from the reactants apart", "eV": {"r²SCAN+rVV10": 0.12, "HSE06-D3(BJ)": 0.08, "optB88-vdW": 0.02, "rev-vdW-DF2": 0.21, "ωB97M-V": 0.16}, "agreement": "The slab's 5 methods with dispersion agree on the sign, and span 0.19 eV, or 158% of r²SCAN+rVV10's value."}, {"quantity": "reaction energy with all the products on the surface, from the reactants apart", "eV": {"r²SCAN+rVV10": -0.31, "HSE06-D3(BJ)": -0.45, "optB88-vdW": -0.44, "rev-vdW-DF2": -0.24, "ωB97M-V": -0.38}, "agreement": "The slab's 5 methods with dispersion agree on the sign, and span 0.21 eV, or 68% of r²SCAN+rVV10's value."}, {"quantity": "reaction energy with the by-product in the gas, from the reactants apart", "eV": {"r²SCAN+rVV10": 0.2, "HSE06-D3(BJ)": 0.06, "optB88-vdW": 0.06, "rev-vdW-DF2": 0.22, "ωB97M-V": 0.11}, "agreement": "The slab's 5 methods with dispersion agree on the sign, and span 0.16 eV, or 80% of r²SCAN+rVV10's value."}, {"quantity": "the same, with the product in its settled form", "eV": {"r²SCAN+rVV10": -0.02, "HSE06-D3(BJ)": -0.2, "optB88-vdW": -0.13, "rev-vdW-DF2": 0.03, "ωB97M-V": -0.1}, "agreement": "The slab's 5 methods with dispersion lie on both sides of zero, and span 0.23 eV."}, {"quantity": "desorption energy of the by-product, which includes the surface's relaxation afterwards, with no barrier searched for", "eV": {"r²SCAN+rVV10": 0.51, "HSE06-D3(BJ)": 0.5, "optB88-vdW": 0.49, "rev-vdW-DF2": 0.45, "ωB97M-V": 0.48}, "agreement": "The slab's 5 methods with dispersion agree on the sign, and span 0.06 eV, or 12% of r²SCAN+rVV10's value."}], "states": [{"state": "the path's start", "is": "a minimum", "energy_eV": -0.28, "lengths_Å": {"H120–O106": 2.03, "Al75–N112": 2.1, "N112–H120": 1.02, "Al75–O106": 1.79}, "bonded_neighbours_Å": {"Al75": "O90 1.79, O106 1.79, O100 1.85, O77 2.07, N112 2.10", "O106": "H107 0.96, Al75 1.79", "N112": "H121 1.02, H120 1.02, C113 1.44, Al75 2.10", "H120": "N112 1.02"}, "bader_charges_e": {"Al75": 2.58, "O106": -1.41, "N112": -1.25, "H120": 0.44, "sum over the atoms from the gas": 0.0}, "gap_eV": {"r²SCAN+rVV10": 4.32, "HSE06-D3(BJ)": 5.06}, "dipole_e_Å": 0.06, "other_bonds_since_the_reactants": "Al75–O79 parted"}, {"state": "the saddle", "is": "a saddle", "energy_eV": 0.12, "lengths_Å": {"H120–O106": 1.21, "Al75–N112": 2.0, "N112–H120": 1.31, "Al75–O106": 1.99}, "angles_deg": {"N112–H120–O106": 141, "Al75–O106–H120": 74, "H120–N112–Al75": 72, "O106–Al75–N112": 73}, "imaginary_wavenumber_per_cm": 974, "bonded_neighbours_Å": {"Al75": "O90 1.78, O100 1.85, O77 1.96, O106 1.99, N112 2.00, H120 2.02", "O106": "H107 0.96, H120 1.21, Al75 1.99", "N112": "H121 1.02, H120 1.31, C113 1.41, Al75 2.00", "H120": "O106 1.21, N112 1.31, Al75 2.02"}, "bader_charges_e": {"Al75": 2.58, "O106": -1.3, "N112": -1.41, "H120": 0.57}, "gap_eV": {"r²SCAN+rVV10": 3.52, "HSE06-D3(BJ)": 4.23}, "dipole_e_Å": -0.07, "other_bonds_since_the_reactants": "Al75–O79 parted"}, {"state": "the path's end", "is": "a minimum", "energy_eV": -0.31, "lengths_Å": {"H120–O106": 0.97, "Al75–N112": 1.84, "N112–H120": 2.04, "Al75–O106": 3.63}, "bonded_neighbours_Å": {"Al75": "O90 1.78, O77 1.87, O100 1.90, O79 2.11, N112 1.84", "O106": "H107 0.96, H120 0.97", "N112": "H121 1.02, C113 1.41, Al75 1.84", "H120": "O106 0.97"}, "bader_charges_e": {"Al75": 2.57, "O106": -1.22, "N112": -1.47, "H120": 0.59}, "gap_eV": {"r²SCAN+rVV10": 2.97, "HSE06-D3(BJ)": 3.7}, "dipole_e_Å": -0.63}, {"state": "the surface after the step", "is": "a minimum", "lengths_Å": {"Al75–N112": 1.84}, "bonded_neighbours_Å": {"Al75": "O90 1.78, O77 1.88, O100 1.90, O79 2.12, N112 1.84", "N112": "H121 1.02, C113 1.40, Al75 1.84"}, "bader_charges_e": {"Al75": 2.58, "N112": -1.47}, "gap_eV": {"r²SCAN+rVV10": 2.75, "HSE06-D3(BJ)": 3.47}, "band_edges_from_the_vacuum_eV": {"r²SCAN+rVV10": {"highest_filled": -4.99, "lowest_empty": -2.24}, "HSE06-D3(BJ)": {"highest_filled": -5.48, "lowest_empty": -2.01}}, "dipole_e_Å": -0.3}, {"state": "the leaving gas", "is": "a molecule of H₂O", "lengths_Å": {"H120–O106": 0.96}, "bonded_neighbours_Å": {"O106": "H120 0.96, H107 0.96", "H120": "O106 0.96"}, "bader_charges_e": {"O106": -1.14, "H120": 0.57}, "homo_lumo_gap_eV": {"r²SCAN+rVV10": 7.22, "HSE06-D3(BJ)": 7.97}}, {"state": "the settled product", "bonded_neighbours_Å": {"Al75": "O90 1.80, O77 1.87, O100 1.93, O79 1.98, N112 1.85", "N112": "H121 1.01, C113 1.38, Al75 1.85"}, "bader_charges_e": {"Al75": 2.58, "N112": -1.47}, "gap_eV": {"r²SCAN+rVV10": 2.47, "HSE06-D3(BJ)": 3.14}, "dipole_e_Å": -0.35}], "vibrations_at_its_top": {"method": "r²SCAN+rVV10, harmonic, with imaginary wavenumbers written as negative", "moving_atoms": "C6H8AlFNO", "zero_point_energy_less_the_reactants_eV": -0.05, "wavenumbers_per_cm": [3830, 3646, 3466, 3188, 3162, 3150, 3147, 1780, 1641, 1635, 1549, 1527, 1455, 1383, 1321, 1282, 1238, 1217, 1162, 1108, 1022, 968, 942, 915, 879, 857, 820, 797, 774, 726, 721, 662, 631, 572, 547, 532, 524, 483, 449, 438, 431, 397, 379, 326, 253, 240, 166, 136, 103, 93, 77, 65, 31, -979]}, "positions_Å": {"the saddle": "Al75 8.91 2.55 16.13; O77 9.32 1.05 14.95; O90 8.69 4.11 15.32; O100 7.50 1.40 16.46; O106 8.48 3.38 17.89; H107 8.66 4.33 17.93; N112 10.31 1.94 17.43; C113 11.70 2.12 17.53; C114 12.25 3.40 17.65; C115 13.62 3.58 17.79; C116 14.43 2.46 17.82; F117 15.78 2.64 17.96; C118 13.93 1.18 17.71; C119 12.56 1.02 17.56; H120 9.49 2.75 18.06; H121 10.10 0.96 17.58; H122 11.60 4.27 17.60; H123 14.06 4.57 17.85; H124 14.58 0.32 17.78; H125 12.16 0.01 17.48", "the surface after the step": "Al75 9.17 2.49 15.86; O77 9.36 0.90 14.88; O79 10.65 2.90 14.40; O90 8.65 4.13 15.37; O100 7.61 1.55 16.39; N112 10.17 2.27 17.38; C113 11.56 2.36 17.52; C114 12.20 3.61 17.58; C115 13.58 3.71 17.69; C116 14.33 2.55 17.74; F117 15.69 2.65 17.84; C118 13.75 1.30 17.72; C119 12.37 1.21 17.60; H121 9.86 1.40 17.80; H122 11.59 4.50 17.53; H123 14.07 4.67 17.71; H124 14.36 0.41 17.82; H125 11.91 0.23 17.56"}}, {"sort": "scission of its N–H bond", "equation": "FC₆H₄NH₂ → C₆H₅FN* + H*, by N–H scission", "reacting_bonds": {"where_the_path's_search_began": "with the molecule's H brought to an O atom bonded to three Al, and its N to an Al atom bonded to five O, across the bond between those", "bonds_to_form": ["H121–O78", "N112–Al89"], "bonds_to_break": ["N112–H121"], "bonds_free_to_break_or_stay": ["O78–Al89"]}, "outcome": "One saddle was found on the path.", "values": [{"quantity": "barrier, from the bound molecule to the highest saddle", "eV": {"r²SCAN+rVV10": 1.26, "HSE06-D3(BJ)": 1.28, "optB88-vdW": 1.18, "rev-vdW-DF2": 1.13, "ωB97M-V": 1.37}, "agreement": "The slab's 5 methods with dispersion span 0.24 eV, or 19% of r²SCAN+rVV10's value."}, {"quantity": "energy of the highest saddle, from the reactants apart", "eV": {"r²SCAN+rVV10": -0.19, "HSE06-D3(BJ)": -0.21, "optB88-vdW": -0.33, "rev-vdW-DF2": -0.17, "ωB97M-V": -0.17}, "agreement": "The slab's 5 methods with dispersion agree on the sign, and span 0.16 eV, or 84% of r²SCAN+rVV10's value."}, {"quantity": "reaction energy with all the products on the surface, from the reactants apart", "eV": {"r²SCAN+rVV10": -0.45, "HSE06-D3(BJ)": -0.46, "optB88-vdW": -0.64, "rev-vdW-DF2": -0.42, "ωB97M-V": -0.54}, "agreement": "The slab's 5 methods with dispersion agree on the sign, and span 0.22 eV, or 49% of r²SCAN+rVV10's value."}], "states": [{"state": "the saddle", "is": "a saddle", "energy_eV": -0.19, "lengths_Å": {"H121–O78": 1.14, "N112–Al89": 1.91, "N112–H121": 1.46, "O78–Al89": 2.58}, "angles_deg": {"N112–H121–O78": 155, "Al89–O78–H121": 56, "H121–N112–Al89": 79, "O78–Al89–N112": 67}, "imaginary_wavenumber_per_cm": 642, "bonded_neighbours_Å": {"O78": "H121 1.14, Al72 1.78, Al65 1.78", "Al89": "O90 1.75, O81 1.84, O71 1.84, O56 2.40, N112 1.91", "N112": "H120 1.01, C113 1.43, Al89 1.91", "H121": "O78 1.14"}, "bader_charges_e": {"O78": -1.59, "Al89": 2.58, "N112": -1.42, "H121": 0.57, "sum over the atoms from the gas": -0.12}, "gap_eV": {"r²SCAN+rVV10": 3.83, "HSE06-D3(BJ)": 4.53}, "dipole_e_Å": -0.1, "other_bonds_since_the_reactants": "O56–Al89 parted"}, {"state": "the path's end", "is": "a minimum", "energy_eV": -0.45, "lengths_Å": {"H121–O78": 0.97, "N112–Al89": 1.82, "N112–H121": 3.28, "O78–Al89": 2.92}, "bonded_neighbours_Å": {"O78": "H121 0.97, Al65 1.81, Al72 1.82", "Al89": "O90 1.74, O71 1.84, O81 1.85, N112 1.82", "N112": "H120 1.01, C113 1.39, Al89 1.82", "H121": "O78 0.97"}, "bader_charges_e": {"O78": -1.52, "Al89": 2.57, "N112": -1.5, "H121": 0.64, "sum over the atoms from the gas": -0.2}, "gap_eV": {"r²SCAN+rVV10": 2.88, "HSE06-D3(BJ)": 3.58}, "dipole_e_Å": -0.24, "other_bonds_since_the_reactants": "O56–Al89 parted"}]}], "rates": {"about": "Rates are by transition-state theory, from each named method's energies on r²SCAN+rVV10's structures, with a value for each temperature. The spread is the range of the methods' logarithms. rev-vdW-DF2 and optB88-vdW are close kin, so their agreement shows little. Gases are ideal, with their translation, rigid rotation, symmetry number and spin. Calculated vibrations are r²SCAN+rVV10's harmonic ones, of the whole molecule and of the surface's light atoms that it engages. A small imaginary one counts as real, and any under 50 cm⁻¹ is raised to that. Estimated vibrations come from a rule of ours, which turns a gas's rigid motions into soft vibrations and is fitted to calculated ones, so their prefactors are only typical ones. On 919 calculated states, most of them outside that fit, it misses the free energy's thermal part by 12% on average (about 13-fold in a rate at 280 °C), and by far more with bulky ligands, so it's shifted to match a like calculated state where there is one. Every site is taken to cover 0.2 nm², to match the calculated one, to ignore its neighbours and to trap each molecule that strikes it while it's empty. Desorption follows from that by detailed balance. “At once” marks a constant over kT/h, about 10¹³ s⁻¹, where this theory fails and no spread is given. A reaction's rate is how fast an unreacted site is converted for good, if that were its only reaction. A product can fall back until its by-product leaves, or until a further step uses it up, which is assumed to take a second. Only the time that a site spends unreacted is counted, so a rate can exceed that step's. The rate includes the wait for a molecule, so it can't exceed the collisions, and methods that all reach that limit may still differ on the barrier. Tunnelling, other conformers and a weakly bound molecule's free gliding are left out, so the spread isn't the whole error. These are single steps on an ideal face, and not rates of growth.", "celsius": [150, 250, 350, 450], "gas_pressure_Pa": 10, "log10_collisions_with_a_site_per_second": [4.4, 4.3, 4.3, 4.3], "the_whole_molecule": {"vibrations": "calculated", "entropy_of_adsorption_J_per_mol_K_at_250_C_and_1_bar": -197, "desorption": {"log10_prefactor_per_second_at_250_C": 18.4, "arrhenius_activation_energy_eV_at_250_C": {"r²SCAN+rVV10": 1.31, "rev-vdW-DF2": 1.16, "optB88-vdW": 1.38, "HSE06-D3(BJ)": 1.35, "ωB97M-V": 1.4}, "log10_rate_constant_per_second": {"r²SCAN+rVV10": [2.8, 5.8, 7.8, 9.2], "rev-vdW-DF2": [4.5, 7.2, 9.0, 10.2], "optB88-vdW": [1.9, 5.1, 7.2, 8.7], "HSE06-D3(BJ)": [2.2, 5.3, 7.4, 8.9], "ωB97M-V": [1.7, 4.9, 7.0, 8.6], "spread": [2.8, 2.3, 2.0, 1.6]}}, "log10_share_of_sites_taken_if_it_did_not_react": {"r²SCAN+rVV10": [0.0, -1.4, -3.5, -4.9], "rev-vdW-DF2": [-0.4, -2.8, -4.7, -6.0], "optB88-vdW": [0.0, -0.8, -2.9, -4.5], "HSE06-D3(BJ)": [0.0, -1.0, -3.1, -4.6], "ωB97M-V": [0.0, -0.6, -2.7, -4.3], "spread": [0.4, 2.2, 2.0, 1.7]}}, "reactions": [{"equation": "OH* + FC₆H₄NH₂ → C₆H₅FN* + H₂O", "vibrations": "calculated", "over_its_transition_state_from_the_bound_molecule": {"log10_prefactor_per_second_at_250_C": 12.4, "arrhenius_activation_energy_eV_at_250_C": {"r²SCAN+rVV10": 1.43, "rev-vdW-DF2": 1.38, "optB88-vdW": 1.4, "HSE06-D3(BJ)": 1.43, "ωB97M-V": 1.57}, "log10_rate_constant_per_second": {"r²SCAN+rVV10": [-1.4, 0.8, 2.4], "rev-vdW-DF2": [-4.0, -0.9, 1.2], "optB88-vdW": [-4.3, -1.1, 1.0, 2.6], "HSE06-D3(BJ)": [-1.4, 0.8, 2.4], "ωB97M-V": [-6.3, -0.3, 1.5]}}, "log10_reverse_rate_constant_per_second": {"r²SCAN+rVV10": [8.0, 8.7, 9.2, 9.6], "rev-vdW-DF2": [7.7, 8.5, 9.1, 9.5], "optB88-vdW": [7.6, 8.4, 9.0, 9.4], "HSE06-D3(BJ)": [7.7, 8.4, 8.9], "ωB97M-V": [6.6, 7.6, 8.3, 8.8]}, "desorption_of_its_by_product": {"log10_prefactor_per_second_at_250_C": 15.5, "arrhenius_activation_energy_eV_at_250_C": {"r²SCAN+rVV10": 0.4, "rev-vdW-DF2": 0.34, "optB88-vdW": 0.38, "HSE06-D3(BJ)": 0.39, "ωB97M-V": 0.37}, "log10_rate_constant_per_second": {"r²SCAN+rVV10": [10.8, 11.7, 12.3, 12.7], "rev-vdW-DF2": [11.5, 12.2, 12.8, 13.1], "optB88-vdW": [11.0, 11.9, 12.4, 12.8], "HSE06-D3(BJ)": [10.9, 11.8, 12.4, 12.8], "ωB97M-V": [11.1, 12.0, 12.5, 12.9], "spread": [0.7, 0.5, 0.5, 0.4]}}, "log10_chance_that_a_colliding_molecule_reacts_before_it_leaves": {"rev-vdW-DF2": [-8.5, -8.1, -7.7, -7.5], "optB88-vdW": [-6.2, -6.2, -6.2, -6.1], "HSE06-D3(BJ)": [-6.9, -6.6, -6.5], "ωB97M-V": [-7.9, -7.6, -7.3, -7.1]}, "log10_rate_per_site_per_second_if_it_were_the_only_reaction": {"rev-vdW-DF2": [-4.4, -3.7, -3.4, -3.2], "optB88-vdW": [-4.3, -2.0, -1.9, -1.9], "HSE06-D3(BJ)": [-2.3, -2.3], "ωB97M-V": [-6.3, -3.4, -3.0]}}, {"equation": "FC₆H₄NH₂ → C₆H₅FN* + H*, by N–H scission", "note": "By r²SCAN+rVV10 at 150 °C its product mostly falls back, so its rate rests on the assumed further step, and would be higher if that is quicker.", "vibrations": "calculated and estimated", "over_its_transition_state_from_the_bound_molecule": {"log10_prefactor_per_second_at_250_C": 12.4, "log10_rate_constant_per_second": {"r²SCAN+rVV10": [-1.0, 1.6, 3.3, 4.5], "rev-vdW-DF2": [0.5, 4.3, 5.4], "optB88-vdW": [-0.1, 2.3, 3.9, 5.1], "HSE06-D3(BJ)": [-1.2, 1.4, 3.1, 4.4], "ωB97M-V": [-2.3, 0.5, 2.4, 3.8]}}, "log10_rate_per_site_per_second_if_it_were_the_only_reaction": {"r²SCAN+rVV10": [-11.1, -10.5, -11.2, -11.7], "rev-vdW-DF2": [-10.0, -10.8, -11.5, -11.9], "optB88-vdW": [-9.6, -8.7, -9.7, -10.4], "HSE06-D3(BJ)": [-11.4, -10.4, -11.1, -11.6], "ωB97M-V": [-11.1, -9.8, -10.5, -11.1], "spread": [1.8, 2.1, 1.8, 1.5]}}]}, "run_times": ["placing of the adsorbate's starts, by geometry alone: 4 s on 4 vCPUs (AMD EPYC).", "relaxations with a learned potential, and not DFT, 2 runs (125 atoms): 2 to 69 s each on one shared H100.", "anneals by molecular dynamics, and relaxations with a learned potential, and not DFT, 3 runs (122 to 125 atoms): 43 to 65 s each on one shared H100.", "search for poses with the learned potential PET-MAD-S 1.6.0 and D3 (125 atoms): 1,766 s on 16 vCPUs (Intel Xeon).", "r²SCAN+rVV10 relaxation, with the learned potential PET-MAD choosing the steps, 14 runs (111 to 125 atoms): 37 to 246 s each on 16 vCPUs (AMD EPYC, Intel Xeon).", "r²SCAN+rVV10 single point, with a search for lower electronic states, 15 runs (111 to 125 atoms): 41 to 247 s each on 16 vCPUs (AMD EPYC, Intel Xeon).", "r²SCAN+rVV10 relaxation of a molecule in the DFT code, with the learned potential PET-MAD choosing the steps, 2 runs (3 to 14 atoms): 34 to 36 s each on 8 vCPUs (AMD EPYC, Intel Xeon).", "r²SCAN+rVV10 single point of a molecule in the DFT code, with a search for lower electronic states, 2 runs (3 to 14 atoms): 29 to 46 s each on 8 vCPUs (AMD EPYC, Intel Xeon).", "search for the step's paths with the learned potential PET-MAD and D3(BJ), 2 runs (125 atoms): 5,368 to 7,102 s each on 16 vCPUs (AMD EPYC, Intel Xeon).", "first guesses at the step's saddles with the learned potential PET-MAD and D3(BJ), 2 runs (125 atoms): 393 to 513 s each on 16 vCPUs (AMD EPYC, Intel Xeon).", "searches for saddles and their ends with a learned potential, and not DFT, 6 runs (125 atoms): 34 to 315 s each on one shared H100.", "turning groups about their bonds, with no energies, 2 runs: 3 to 4 s each on 4 vCPUs (Intel Xeon).", "checks of the proposed structures with the learned potential PET-MAD and D3(BJ), 2 runs (125 atoms): 317 to 618 s each on 8 vCPUs (AMD EPYC).", "r²SCAN+rVV10 search for saddles and their ends in the DFT code, with the learned potential PET-MAD choosing the steps, 2 runs (125 atoms): 1,559 to 9,577 s each on 32 vCPUs (Intel Xeon).", "rev-vdW-DF2 single point of a molecule in the DFT code, with a search for lower electronic states, 2 runs (3 to 14 atoms): 19 to 40 s each on 8 vCPUs (Intel Xeon).", "optB88-vdW single point of a molecule in the DFT code, with a search for lower electronic states, 2 runs (3 to 14 atoms): 17 to 45 s each on 8 vCPUs (Intel Xeon).", "HSE06-D3(BJ) single point of a molecule in the DFT code, with a search for lower electronic states, 2 runs (3 to 14 atoms): 18 to 36 s each on 8 vCPUs (AMD EPYC, Intel Xeon).", "ωB97M-V single point of a molecule in the DFT code, with a search for lower electronic states, 2 runs (3 to 14 atoms): 51 to 84 s each on 8 vCPUs (AMD EPYC, Intel Xeon).", "rev-vdW-DF2 single point, with a search for lower electronic states, 3 runs (111 to 125 atoms): 61 to 123 s each on 16 vCPUs (AMD EPYC, Intel Xeon).", "optB88-vdW single point, with a search for lower electronic states, 3 runs (111 to 125 atoms): 50 to 152 s each on 16 vCPUs (AMD EPYC, Intel Xeon).", "HSE06-D3(BJ) single point, with a search for lower electronic states (111 atoms): 11 s on one H200.", "ωB97M-V single point, with a search for lower electronic states (111 atoms): 22 s on one H200.", "rev-vdW-DF2 single points on 3 structures in the DFT code, with a search for lower electronic states (125 atoms): 152 s on 16 vCPUs (AMD EPYC).", "optB88-vdW single points on 3 structures in the DFT code, with a search for lower electronic states (125 atoms): 542 s on 16 vCPUs (Intel Xeon).", "HSE06-D3(BJ) single points on 3 structures in the DFT code, with a search for lower electronic states (125 atoms): 532 s on 16 vCPUs (AMD EPYC).", "ωB97M-V single points on 3 structures in the DFT code, with a search for lower electronic states (125 atoms): 4,605 s on 16 vCPUs (Intel Xeon).", "HSE06-D3(BJ) single point, with a search for lower electronic states, 2 runs (122 to 125 atoms): 260 to 433 s each on 16 vCPUs (AMD EPYC, Intel Xeon).", "ωB97M-V single point, with a search for lower electronic states, 2 runs (122 to 125 atoms): 407 to 431 s each on 16 vCPUs (AMD EPYC).", "rev-vdW-DF2 single points on 4 structures in the DFT code, with a search for lower electronic states (125 atoms): 161 s on 16 vCPUs (AMD EPYC).", "optB88-vdW single points on 4 structures in the DFT code, with a search for lower electronic states (125 atoms): 200 s on 16 vCPUs (AMD EPYC).", "HSE06-D3(BJ) single points on 4 structures in the DFT code, with a search for lower electronic states (125 atoms): 1,416 s on 16 vCPUs (AMD EPYC).", "ωB97M-V single points on 4 structures in the DFT code, with a search for lower electronic states (125 atoms): 6,314 s on 16 vCPUs (Intel Xeon).", "r²SCAN+rVV10 force constants by finite differences in the DFT code, 9 runs (111 to 125 atoms): 182 to 1,246 s each on 16 vCPUs (AMD EPYC, Intel Xeon).", "r²SCAN+rVV10 force constants by finite differences in the DFT code, 2 runs (3 to 14 atoms): 118 to 1,684 s each on 8 vCPUs (Intel Xeon)."]}